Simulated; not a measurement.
{"formula": "Fe2MnSi", "space_group": "Fm-3m", "property": "relaxed structure and ground state", "method": {"name": "optB88-vdW", "program": "VASP 6.6.1", "in_general": "The crystal is relaxed with density functional theory in VASP, a plane-wave PAW code, using optB88-vdW, a nonlocal van der Waals functional, with spin. DFT starts from a learned potential's guess (PET-MAD or PET-OMat) where that lies near the starting structure, and from the starting structure too where the guess goes far. A few collinear magnetic orders are tried wherever a moment survives, and the relaxation keeps the starting symmetry unless such an order lowers it. All this is at 0 K, for perfectly ordered crystals, without zero-point energy, spin–orbit coupling or a Hubbard U. VASP gives the energies, forces and stresses, and our own optimiser moves the atoms and the cell, with the stress corrected for the finite cutoff.", "caveats": ["This functional's exchange is a GGA's, which makes a magnetic insulator's gap far too narrow, or closes it. In our test rev-vdW-DF2 gave NiCl₂ 1.0 eV, where HSE06 gave 4.2."]}, "notes": ["This functional's exchange is a GGA's, which makes a magnetic insulator's gap far too narrow, or closes it. In our test rev-vdW-DF2 gave NiCl₂ 1.0 eV, where HSE06 gave 4.2."], "caution": "Some of these results are doubtful; see the notes after them.", "structure": {"cell": {"a": 5.588}, "sites": [["Fe", "8c", 0.25, 0.25, 0.25], ["Mn", "4a", 0, 0, 0], ["Si", "4b", 0.5, 0.5, 0.5]], "relaxed_in": "optB88-vdW", "starting_structure": "a calculated one from the Materials Project", "before_relaxation": {"space_group": "Fm-3m", "cell": {"a": 5.547}, "sites": [["Fe", "8c", 0.25, 0.25, 0.25], ["Mn", "4a", 0, 0, 0], ["Si", "4b", 0.5, 0.5, 0.5]]}}, "values": {"volume_Å3_per_atom": 10.91, "density_g_per_cm3": 7.41, "formation_energy_eV_per_atom": -0.291, "band_gap_eV": 0.0, "magnetic_order": "antiferromagnetic", "net_spin_moment_μB_per_formula_unit": 0.0, "largest_atomic_spin_moment_μB": 2.47}, "notes_on_the_results": {"notes": ["Relaxed Fe₂MnSi: space group Fm-3m, 4 atoms in the primitive cell, 10.91 Å³ per atom, 7.41 g/cm³", "Neighbours: Fe has 4 Mn at 2.42 Å, 4 Si at 2.42 Å and 6 Fe at 2.79 Å. Mn has 8 Fe at 2.42 Å and 6 Si at 2.79 Å. Si has 8 Fe at 2.42 Å and 6 Mn at 2.79 Å. The shortest Mn–Mn distance is 3.95 Å and Si–Si 3.95 Å.", "Formation energy: −0.291 eV per atom, from ferromagnetic bcc Fe (space group Im-3m), antiferromagnetic γ-Mn (space group I4/mmm, not its usual form) and Si (space group Fd-3m).", "Magnetism: antiferromagnetic, with no net moment. Spins are opposed in 1/4 of the Fe–Mn pairs at 2.42 Å and in half of the Fe–Fe pairs at 2.79 Å. The moments within atomic spheres, whose radii are about 0.4 of each atom's shortest bond and so grow with it, are Fe ±0.55, Mn ±2.47 μB.", "This is the lowest state found from 13 collinear starts. On the structure relaxed from parallel spins, rougher runs with fewer k-points give the states these energies in meV per Fe or Mn atom, by the share of Mn–Mn pairs that are opposed: this order (half at 3.95 Å), −8.1; parallel, 0; 2/3 at 3.95 Å, +27; no moments, +299. With each relaxed and with the full k-points, this state lies 11.5 meV per Fe or Mn atom below parallel spins.", "This order shifts atoms by up to 0.02 Å, which is averaged out in the structure above.", "Band gap (optB88-vdW): none, so it is a metal. The density of states at the Fermi level, averaged over about 0.1 eV, is 0.80 per eV per atom."]}, "run_times": {"this_calculation": ["VASP, optB88-vdW single point, 16 runs: from 15 s (4 atoms, 5×5×5 k-mesh, spin-polarised, light settings) to 12 min (4 atoms, 8×8×8 k-mesh, spin-polarised, light settings) on 16 vCPUs, summing to 34 min.", "The learned potential PET-OMat, finite-difference Hessian to precondition DFT's relaxation, 6 runs: from 7 s to 9 s (both of those: 4 atoms) on 4 vCPUs (Intel Xeon), summing to 46 s.", "VASP, optB88-vdW relaxation, 6 runs (spin-polarised): from 99 s (4 atoms, 432 k-points, 3 steps) to 13 min (8 atoms, 245 k-points, 6 steps) on 16 vCPUs, summing to 38 min.", "VASP, optB88-vdW single point with band energies (8 atoms, 1,372 k-points, bands at 150 k-points, spin-polarised): 7.1 min on 16 vCPUs (AMD EPYC).", "Together these used 21 vCPU-hours."]}}